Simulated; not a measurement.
{"material": "Fm-3m ZrO₂(110), distorted by relaxation, on Pm-3m NiAl(110)", "what": "A dielectric film's permittivity, and the inverse capacitance of its ideal interface, calculated in r²SCAN+rVV10", "check_against_measurements": "The interface capacitance from this method failed its check against measurements, so it is only an ideal, abrupt interface's and shouldn't be taken for a real device's. On six measured capacitors it did worse than guessing, being about 60 m²/F too low for two of amorphous Al₂O₃, for which sapphire stood in, and from 7 too low to 9 too high for the others. The permittivities were far better than guessing, but also missed the bars that were set beforehand: the static one through a few crystals with soft modes, and the electronic one narrowly.", "cell": {"method": "Both lattices are from r²SCAN+rVV10 in VASP, and the electrode is strained to fit the film. This is the pair's smallest fit, whose faces needn't be those that would grow. The learned potential PET-MAD, with D3's dispersion, relaxed 32 placings and chose the endings and how the two lie. r²SCAN+rVV10 in our DFT code then relaxed the stack to 0.01 eV/Å, within any symmetry that it nearly had, and with the electrode's last 3 Å held where that potential left it. The DFT runs have no spin. It wasn't searched for unstable modes, and nothing tests whether the two would react.", "film": {"bulk_lattice_lengths_A": [5.081, 5.081, 5.081], "atoms": 72, "thickness_between_outer_atoms_A": 20.4, "plane_at_the_interface_before_relaxing": "2 Zr and 4 O"}, "electrode": {"bulk_lattice_lengths_A": [2.857, 2.857, 2.857], "atoms": 30, "thickness_between_outer_atoms_A": 8.1, "plane_at_the_interface_before_relaxing": "3 Ni and 3 Al", "strain_in_the_plane": "+2.7% and +2.7%"}, "shortest_distance_across": "1.86 Å, from the electrode's Al to the film's O"}, "warnings": ["Some of these results are doubtful; see the notes after them."], "definitions": "The permittivity is along the film's normal. For a film of thickness t, 1/C per area is t/(ε ε₀) plus this one interface's inverse capacitance, and a capacitor's other interface adds its own. t counts from where the film would begin if all its atoms had the density of its middle, and each Å by which that plane is moved into the film adds 11.29/ε m²/F. A negative value only means that the film acts thinner than t. The added oxide thickness is the same quantity in Å of SiO₂. The electrode's imperfect screening is included. A small part of that, the Fermi level's rise within its bands, was worked out from its levels outside the program. Here t counts from 1.28 Å above the electrode's highest atom. Our DFT code's own output counts t from the input's dielectric_boundary, midway between the two sides, and lacks that small part, so it prints another value.", "with_relaxed_ions": {"method": "r²SCAN+rVV10, on 5×4 k-points with 0.15 eV of Gaussian smearing. A charged sheet over the film draws in 3×10¹² electrons per cm², and the values come from a straight line through the potential's change in the film. The ions relax in its field, at 0 K, with the film free along its normal and in shear but clamped in its plane. Constant forces cancel those that the first relaxation left.", "program": "Our DFT code (PAW, 500 eV)", "known_error": "The permittivity was a median of 4% from measurements at room temperature, on 39 crystals, but four of the five measured above 30 came out 18 to 110% too high. The inverse capacitance failed its check, and in trials on about 40 stacks a thicker film, a tighter relaxation or an electrode's finer k-mesh moved it by up to 0.8 m²/F, but for one that then fell into another structure.", "warnings": ["Some of these results are doubtful; see the notes after them."], "errors_from_the_lines_bend_and_any_leak_alone": {"permittivity": 0.4, "inverse_capacitance_m2_per_F": 0.05}, "static_permittivity": 31.2, "inverse_interface_capacitance_m2_per_F": 1.0, "added_oxide_thickness_A": 0.4, "notes_on_the_results": {"warnings": ["The gate stack's results may be inaccurate because the permittivity varies by 1.2% near the middle of the film. Use a thicker film of one material.", "So high a permittivity rests on a soft mode, and is very sensitive to the lattice and the temperature."]}}, "with_frozen_ions": {"method": "r²SCAN+rVV10, on 5×4 k-points with 0.15 eV of Gaussian smearing. A charged sheet over the film draws in 3×10¹² electrons per cm², and the values come from a straight line through the potential's change in the film. The ions are frozen.", "program": "Our DFT code (PAW, 500 eV)", "known_error": "The permittivity was 5% too high on average, against 36 measured crystals. This inverse capacitance wasn't compared with measurements. A k-mesh twice as fine moved it by up to 0.3 m²/F on ten electrodes. VASP repeated it within 0.5 on five of the six stacks that had a value in both codes.", "errors_from_the_lines_bend_and_any_leak_alone": {"permittivity": 0.01, "inverse_capacitance_m2_per_F": 0.07}, "electronic_permittivity": 5.11, "inverse_interface_capacitance_m2_per_F": 0.1, "added_oxide_thickness_A": 0.0}, "bulk_crystal": {"method": "The dielectric response of the film's bulk crystal in r²SCAN+rVV10, along the film's normal, at 0 K and in a fixed cell", "program": "our DFT code", "known_error": "Against measurements, the electronic value was 5% too high on average (41 crystals). The static one was a median of 5% off (43), but up to 60% too high where a mode is soft, and over three times too high in rutile.", "pressure_at_this_lattice_GPa": -0.4, "static_permittivity": 37.8, "electronic_permittivity": 5.33}, "structure": {"about": "As relaxed above. The first 72 atoms are the film's.", "cell_in_the_plane_A": [[0.0, 5.081], [-7.185, 0.0]], "symbols": "Zr O O Zr O O Zr O O Zr O O Zr O O Zr O O Zr O O Zr O O Zr O O Zr O O Zr O O Zr O O Zr O O Zr O O Zr O O Zr O O Zr O O Zr O O Zr O O Zr O O Zr O O Zr O O Zr O O Zr O O Ni Al Ni Al Ni Al Ni Al Ni Al Ni Al Ni Al Ni Al Ni Al Ni Al Ni Al Ni Al Ni Al Ni Al Ni Al", "positions_A": "-1.80 2.61 36.09; -3.46 3.78 36.33; -3.72 1.31 36.33; -3.59 5.08 34.67; -1.80 1.23 34.64; -1.80 3.80 34.38; -1.80 2.51 32.64; -3.76 3.83 32.70; -3.42 1.25 32.70; -3.59 0.00 30.93; -1.80 1.27 30.71; -1.80 3.84 31.08; -1.80 2.55 29.07; -3.39 3.84 29.08; -3.79 1.25 29.08; -3.59 0.00 27.27; -1.80 1.25 27.48; -1.80 3.83 27.06; -1.80 2.55 25.45; -3.80 3.84 25.45; -3.38 1.25 25.45; -3.59 0.00 23.63; -1.79 1.25 23.42; -1.80 3.84 23.85; -1.81 2.52 21.80; -3.37 3.85 21.81; -3.81 1.24 21.81; -3.59 0.00 19.99; -1.81 1.21 20.24; -1.82 3.82 19.75; -1.80 2.60 18.09; -3.86 3.84 18.11; -3.33 1.25 18.11; -3.59 0.00 16.35; -1.63 1.24 15.98; -1.79 3.90 16.59; -5.39 2.48 36.09; -7.32 3.78 36.33; 0.13 1.31 36.33; -7.18 5.08 34.67; -5.39 1.29 34.38; -5.39 3.86 34.64; -5.39 2.58 32.64; -7.01 3.83 32.70; -7.35 1.25 32.70; 0.00 0.00 30.93; -5.39 1.24 31.08; -5.39 3.82 30.71; -5.39 2.54 29.07; -0.20 3.84 29.08; 0.20 1.25 29.08; 0.00 0.00 27.27; -5.39 1.26 27.06; -5.39 3.84 27.48; -5.39 2.53 25.45; 0.21 3.84 25.45; -0.21 1.24 25.45; 0.00 0.00 23.64; -5.39 1.24 23.85; -5.39 3.84 23.42; -5.38 2.57 21.80; -0.23 3.84 21.81; 0.23 1.25 21.81; -7.18 0.00 20.04; -5.36 1.27 19.75; -5.37 3.87 20.24; -5.38 2.48 18.09; -6.96 3.82 18.24; -0.22 1.26 18.24; 0.00 0.00 16.58; -5.39 1.18 16.59; -5.55 3.84 15.98; -5.99 1.70 6.12; -5.99 4.24 6.00; -4.79 3.39 8.06; 0.00 2.54 8.01; -6.00 1.76 10.02; -6.02 4.27 10.02; -4.85 3.43 11.95; -7.18 2.54 12.12; -5.90 1.46 13.93; -5.86 4.03 14.15; -1.20 3.39 6.12; -1.20 0.85 6.00; -7.18 0.00 8.06; -2.39 4.24 8.01; -1.18 3.33 10.02; -1.16 0.82 10.02; 0.00 0.00 12.12; -2.37 4.21 11.92; -1.28 3.63 13.93; -1.33 1.06 14.15; -3.59 0.00 6.12; -3.59 2.54 6.00; -2.39 1.70 8.06; -4.79 0.85 8.01; -3.59 0.00 9.97; -3.59 2.54 10.01; -2.34 1.65 11.95; -4.81 0.87 11.92; -3.59 0.00 13.75; -3.59 2.54 13.83"}, "notes_on_the_results": {"warnings": ["In the film's middle, bonds have changed by 0.10 Å rms and the spacing by +1.1%. So it is no longer quite the named crystal."]}, "run_times": ["structure search with the learned potential PET-MAD and D3 (102 atoms): 224 s on 16 vCPUs (AMD EPYC).", "r²SCAN+rVV10 relaxation of the stack in our DFT code (102 atoms): 914 s on 16 vCPUs (Intel Xeon).", "r²SCAN+rVV10 gating of the stack with frozen ions in our DFT code (102 atoms): 342 s on 16 vCPUs (AMD EPYC).", "r²SCAN+rVV10 gating of the stack with relaxed ions in our DFT code (102 atoms): 1,305 s on 16 vCPUs (AMD EPYC).", "r²SCAN+rVV10 dielectric response of the bulk crystal in our DFT code (3 atoms): 14 s on 16 vCPUs (AMD EPYC)."]}